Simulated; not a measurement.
{"formula": "Na2CaHf3O8", "space_group": "R3m", "property": "relaxed structure and formation energy", "method": {"name": "r²SCAN", "program": "dft", "known_error": "On oxides and halides in our tests, it missed measured formation enthalpies by 0.07 eV per atom and volumes by 1% on average. Its competing phases and elements may have used any of our builds. Put on one zero, their energies agreed within 0.13 meV per atom in nine of ten, but about one magnetic run in fifty ended in another state."}, "notes": ["A learned potential took the relaxation's first steps, and DFT finished it. No distortion of lower symmetry was looked for, except any that an order of spins or orbitals brings, so the crystal may be unstable against one.", "The values with spin–orbit coupling rest on a further run, with no atom moved. All the others leave it out.", "The hull is built from a list of measured and predicted phases of these elements, in the same method. Most of those were relaxed by a learned potential and then loosely by DFT, which in a few left the potential's cell as it was.", "In our tests the cohesive energies of 22 transition metals missed by 0.4 eV per atom on average, and a compound carries its elements' errors in proportion.", "A label such as Na1 counts that element's sites, in the structure's order.", "The formation energy is relative to bcc Na, fcc Ca, hcp Hf and O₂ molecules.", "Our list of phases has no other structure of this formula, so none was compared.", "The gap in r²SCAN is typically 20 to 30% too narrow, by our tests."], "values": {"formation_energy_eV_per_atom": -3.248, "energy_above_hull_meV_per_atom": 92, "cohesive_energy_eV_per_atom": 6.54, "band_gap_eV": 4.67, "gap_is_direct": false, "least_direct_gap_eV": 4.9, "density_g_per_cm3": 6.35, "volume_Å3_per_atom": 14.0, "magnetic_order": "none", "formation_energy_with_spin_orbit_eV_per_atom": -3.246, "band_gap_with_spin_orbit_eV": 4.67, "least_direct_gap_with_spin_orbit_eV": 4.87, "dimensions_of_bonding": 3, "is_polar": true, "nearest_neighbours_Å": {"Hf–O": 2.05, "Ca–O": 2.22, "Na–O": 2.25}, "neighbours": {"Na1": "6 O (3 at 2.34 and 3 at 2.35 Å) [NaO₆ octahedron, angles 76 to 104°]", "Na2": "4 O (3 at 2.25 and 1 at 2.37 Å) [NaO₄ tetrahedron, angles 105 to 114°]", "Ca": "4 O (3 at 2.22 and 1 at 2.37 Å) [CaO₄ tetrahedron, angles 106 to 113°]", "Hf": "6 O at 2.05 to 2.19 Å [HfO₆ octahedron, angles 81 to 99°]", "O1": "3 Hf at 2.16 Å and 1 Na at 2.37 Å", "O2": "3 Hf at 2.19 Å and 1 Ca at 2.37 Å", "O3": "2 Hf at 2.05 Å and 2 Na at 2.25 and 2.35 Å", "O4": "2 Hf at 2.10 Å, 1 Ca at 2.22 Å and 1 Na at 2.34 Å"}, "shortest_distances_of_other_pairs_Å": {"Hf–Hf": 3.19, "Na–Hf": 3.27, "Ca–Hf": 3.77, "Na–Na": 3.8, "Na–Ca": 3.8}, "lowest_mixture_of_other_formulas": [{"formula": "Na2HfO3", "space_group": "C2/c", "share_of_atoms": 0.429, "formation_energy_eV_per_atom": -2.848, "structure_is_by_analogy": true}, {"formula": "CaHfO3", "space_group": "Pnma", "share_of_atoms": 0.357, "formation_energy_eV_per_atom": -3.654, "structure_is_from": "the Materials Project"}, {"formula": "HfO2", "space_group": "P2_1/c", "share_of_atoms": 0.214, "formation_energy_eV_per_atom": -3.802, "structure_is_from": "the Materials Project"}], "energy_above_that_mixture_meV_per_atom": 92}, "structure": {"cell": {"a": 6.45, "c": 16.318}, "sites": [["Na", "3a", 0, 0, 0], ["Na", "3a", 0, 0, 0.3793], ["Ca", "3a", 0, 0, 0.6192], ["Hf", "9b", 0.1684, 0.8316, 0.8324], ["O", "3a", 0, 0, 0.2343], ["O", "3a", 0, 0, 0.7641], ["O", "9b", 0.1492, 0.8508, 0.1019], ["O", "9b", 0.1834, 0.8166, 0.5665]], "relaxed_in": "r²SCAN", "before_relaxation": {"source": "a calculated one from the Alexandria database", "space_group": "R3m", "cell": {"a": 6.481, "c": 16.512}, "sites": [["Na", "3a", 0, 0, 0], ["Na", "3a", 0, 0, 0.3794], ["Ca", "3a", 0, 0, 0.6187], ["Hf", "9b", 0.1685, 0.8315, 0.8323], ["O", "3a", 0, 0, 0.2339], ["O", "3a", 0, 0, 0.7643], ["O", "9b", 0.149, 0.851, 0.1026], ["O", "9b", 0.1833, 0.8167, 0.5659]]}}, "notes_on_the_results": {"notes": ["Through its 6 O, Na1 shares edges with 6 Hf, and corners with 3 Na (Na–O–Na 111°) and 3 Ca. Through its 4 O, Na2 shares corners with 3 Na (Na–O–Na 111°) and 9 Hf. Through its 4 O, Ca shares corners with 3 Na and 9 Hf. Through its 6 O, Hf shares edges with 2 Na and 4 Hf, and corners with 3 Na and 3 Ca.", "No moments survive from a start with parallel spins.", "The band gap is indirect, from a point near k = (0.33, 0.29, 0.27) to Γ. The least direct gap lies at Γ. Here k is in the reciprocal axes of the conventional cell."]}, "run_times": {"relaxation_and_ground_state": ["The learned potential PET-MAD, first guess at the structure, which DFT may not use (14 atoms): 10 s on 4 vCPUs (AMD EPYC).", "r²SCAN single point, 3 runs (14 atoms): from 8 s (3×3×3 k-mesh) to 29 s (6×6×6 k-mesh) on 4 vCPUs (Intel Xeon), summing to 57 s.", "r²SCAN relaxation (14 atoms, 4×4×4 k-mesh, 6 steps): 20 s on 4 vCPUs (Intel Xeon).", "r²SCAN single point with band energies, 2 runs (14 atoms, 4×4×4 k-mesh): 20 s (bands at 18 k-points) and 35 s (bands at 51 k-points) on 4 vCPUs (Intel Xeon).", "r²SCAN+SOC single point with band energies (14 atoms, 3×3×3 k-mesh, bands at 11 k-points): 25 s on 16 vCPUs (Intel Xeon).", "Together these used 16 vCPU-minutes."]}}